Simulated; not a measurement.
{"formula": "Sr6Ga2RuO12", "space_group": "C2/m", "property": "electric field gradients and quadrupole couplings", "method": {"name": "r²SCAN", "program": "dft", "known_error": "In our tests on 74 crystals, none a known magnet or with a U, 83 quadrupole couplings lay typically 10% from the measured ones, but small ones can be far off, and in four salts with nearly degenerate d orbitals Fe's Mössbauer splittings were mostly 1.6 to 3 times too large."}, "notes": ["The gradients are for atoms at rest. Vzz is the tensor's principal value of largest size. A coupling is the size of eQVzz/h, for the isotope's tabulated quadrupole moment Q (Stone, IAEA, INDC(NDS)-0833, 2021). A site's number counts its element's sites in the structure's order.", "The remaining notes are on the crystal's structure and ground state.", "r²SCAN can choose the wrong magnetic order, or give one to a crystal that really has none."], "caution": "The crystal's structure or ground state is in some doubt; see the notes after the results.", "structure": {"cell": {"a": 16.57, "b": 5.521, "c": 6.813, "beta": 113.8}, "sites": [["Sr", "4i", 0.1244, 0, 0.7182], ["Sr", "4i", 0.2196, 0, 0.2877], ["Sr", "4i", 0.4522, 0, 0.7078], ["Ga", "4i", 0.3301, 0, 0.999], ["Ru", "2a", 0, 0, 0], ["O", "4e", 0.25, 0.25, 0], ["O", "4i", 0.0522, 0, 0.3137], ["O", "4i", 0.2855, 0, 0.6819], ["O", "4i", 0.3907, 0, 0.3169], ["O", "8j", 0.0808, 0.2445, 0.9995]], "relaxed_in": "r²SCAN", "starting_structure": "a guess, made by putting other elements into another crystal's structure, and relaxing or resizing it with learned potentials"}, "values": {"sites": {"Sr1": {"Vzz_1e21_V_per_m2": 3.74, "asymmetry": 0.73, "isotope": "87Sr", "quadrupole_coupling_size_MHz": 27.6, "highest_NQR_line_MHz": 4.4}, "Sr2": {"Vzz_1e21_V_per_m2": -5.49, "asymmetry": 0.71, "isotope": "87Sr", "quadrupole_coupling_size_MHz": 40.5, "highest_NQR_line_MHz": 6.46}, "Sr3": {"Vzz_1e21_V_per_m2": 5.69, "asymmetry": 0.38, "isotope": "87Sr", "quadrupole_coupling_size_MHz": 41.9, "highest_NQR_line_MHz": 6.91}, "Ga": {"Vzz_1e21_V_per_m2": -4.19, "asymmetry": 0.3, "Vzz_axis": "towards a neighbouring O", "isotope": "69Ga", "quadrupole_coupling_size_MHz": 17.3, "highest_NQR_line_MHz": 8.79}, "Ru": {"Vzz_1e21_V_per_m2": -11.5, "asymmetry": 0.5, "isotope": "101Ru", "quadrupole_coupling_size_MHz": 128, "highest_NQR_line_MHz": 36.8}, "O1": {"Vzz_1e21_V_per_m2": 7.34, "asymmetry": 0.12, "isotope": "17O", "quadrupole_coupling_size_MHz": 4.54, "highest_NQR_line_MHz": 1.36}, "O2": {"Vzz_1e21_V_per_m2": 5.29, "asymmetry": 0.69, "isotope": "17O", "quadrupole_coupling_size_MHz": 3.27, "highest_NQR_line_MHz": 0.912}, "O3": {"Vzz_1e21_V_per_m2": 3.02, "asymmetry": 0.64, "isotope": "17O", "quadrupole_coupling_size_MHz": 1.87, "highest_NQR_line_MHz": 0.524}, "O4": {"Vzz_1e21_V_per_m2": 2.98, "asymmetry": 0.74, "isotope": "17O", "quadrupole_coupling_size_MHz": 1.85, "highest_NQR_line_MHz": 0.51}, "O5": {"Vzz_1e21_V_per_m2": 8.24, "asymmetry": 0.01, "isotope": "17O", "quadrupole_coupling_size_MHz": 5.1, "highest_NQR_line_MHz": 1.53}}}, "ground_state": {"method": "r²SCAN", "program": "dft", "energy_above_hull_meV_per_atom": 17, "magnetic_order": "antiferromagnetic"}, "notes_on_the_results": {"notes": ["By Löwdin's projections, Ga's p orbital along the axis of Vzz holds 0.47 electrons, and the two across it 0.45 each on average. These counts move charge from anions to cations, so they compare only between sites with like neighbours, and to about 0.03 electron. In our tests an imbalance of under 0.2 electron followed the gradient poorly.", "The gradients are those of the magnetic state, whose order, uneven filling of the orbitals or slight distortion can give a site a gradient or an asymmetry that the structure's symmetry forbids. Where it makes a site's atoms differ, the largest is given. Vzz runs from −6.44 to +8.24 at O5. An NQR line leaves out the hyperfine field of that order, which would split it.", "The remaining notes are on the crystal's structure and ground state.", "In its magnetic order, a distortion strains the crystal by up to 0.7% and shifts atoms by up to 0.04 Å, which is averaged out in the structure that is given.", "Without a U, the gap in r²SCAN of a compound with moments on an open d shell can be several times too narrow.", "The ground state leaves out spin–orbit coupling, which is strong on Ru, and can change or remove the moments, and with them the order and any gap."]}, "run_times": {"this_property": ["r²SCAN single point with electric field gradients (42 atoms, 192 k-points, spin-polarised): 3.0 min on 16 vCPUs (AMD EPYC).", "r²SCAN single point (42 atoms, 192 k-points, spin-polarised): 4.5 min on 16 vCPUs (AMD EPYC).", "Together these used 2.0 vCPU-hours."]}}